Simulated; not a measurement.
{"formula": "Zr4Cu2In5", "space_group": "P2/m", "property": "Bader charges", "method": {"name": "r²SCAN, with Bader's analysis of the density", "program": "our DFT code", "known_error": "In our tests on over 100 crystals, our DFT code's and VASP's mean charges of an element differed by 0.01 e in the median, and by about 0.3 e at most, in perchlorates, where our DFT code's match a calculation with all the electrons."}, "notes": ["Sites are numbered by element in the order of the structure's list, and are given only where an element's atoms differ by 0.05 e or more.", "A Bader charge is not an oxidation state: in a salt it's usually smaller, and in an alloy it also counts how the atoms share the space.", "Our own script averages the atoms' charges, and gives any maximum of the density on a bond between two like atoms of a non-metal or metalloid to those atoms.", "Electrons between the atoms, as in an electride, count as an atom's unless the density has a maximum there."], "structure": {"cell": {"a": 7.483, "b": 3.214, "c": 9.38, "beta": 94.53}, "sites": [["Zr", "2m", 0.2686, 0, 0.5573], ["Zr", "2m", 0.3252, 0, 0.1377], ["Cu", "2n", 0.4349, 0.5, 0.3699], ["In", "1b", 0, 0.5, 0], ["In", "2n", 0.0506, 0.5, 0.3201], ["In", "2n", 0.3271, 0.5, 0.8461]], "relaxed_in": "r²SCAN", "starting_structure": "a calculated one from the Alexandria database"}, "values": {"mean_charges_e": {"Zr": 1.19, "Cu": -0.99, "In": -0.56}, "charges_of_unlike_sites_e": {"Zr1": 1.23, "Zr2": 1.14, "In1": -0.51, "In2": -0.56, "In3": -0.57}, "mean_basin_volumes_Å3": {"Zr": 16.8, "Cu": 17.1, "In": 24.7}}, "ground_state": {"method": "r²SCAN", "program": "our DFT code", "energy_above_hull_meV_per_atom": 35, "magnetic_order": "none"}, "run_times": {"this_property": ["Our DFT code, r²SCAN single point with Bader charges (11 atoms, 400 k-points): 16 s on 16 vCPUs (AMD EPYC)."]}}